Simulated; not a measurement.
{"formula": "CaHfAu2", "space_group": "P4/mmm", "property": "Mössbauer parameters", "of": {"nucleus": "197Au"}, "method": {"name": "r²SCAN", "program": "dft", "known_error": "Those of linear gold(I) were 11 to 38% too small, and those of square-planar gold(III) up to 1.9 mm/s off, most of all where the measured one is near zero."}, "notes": ["Spin–orbit coupling is left out, which can move the gradients at and beside Hf and Au. In our tests it moved some heavy elements' by next to nothing, and Bi's in Bi₂Se₃ by over half.", "The line was fitted to shifts from −1.47 to +2.45 mm/s, so one outside that range may be further off."], "values": {"sites": {"Au": {"isomer_shift_mm_per_s": null, "quadrupole_splitting_mm_per_s": -0.45, "Vzz_1e21_V_per_m2": -4.27, "asymmetry": 0, "Vzz_axis": "along c (towards a neighbouring Au)"}}}, "structure": {"cell": {"a": 3.462, "c": 7.212}, "sites": [["Ca", "1a", 0, 0, 0], ["Hf", "1b", 0, 0, 0.5], ["Au", "2h", 0.5, 0.5, 0.2924]], "relaxed_in": "r²SCAN", "starting_structure": "a calculated one from the Alexandria database"}, "ground_state": {"method": "r²SCAN", "program": "dft", "energy_above_hull_meV_per_atom": 89, "magnetic_order": "none"}, "notes_on_the_results": {"notes": ["The parameters are for atoms at rest. Velocities are for the γ ray of 77.3 keV. The splitting has the sign of eQVzz, for the ground level's tabulated quadrupole moment Q of +547 mb (Stone, IAEA, INDC(NDS)-0833, 2021).", "At Au the isomer shift comes out as +5.67 mm/s.", "By Löwdin's projections in the DFT code, Au's d orbitals hold 9.55 electrons, and dxy + dx²−y² − (dxz + dyz)/2 − dz² is −0.02, with z along the axis of Vzz. These counts move charge from anions to cations, so they compare only between sites with like neighbours, and to about 0.03 electron. A positive imbalance makes Vzz more positive, but uneven p orbitals, which aren't counted, often outweigh it.", "The isomer shift is against a source in Pt, from the density at the nucleus by a straight line that is fitted to the measured shifts of 12 sites. It misses those by nearly a fifth of their range, so the shift isn't given as a value."]}, "run_times": {"this_property": ["r²SCAN single point with electric field gradients (4 atoms, 11,264 k-points): 4.3 min on 4 vCPUs (Intel Xeon).", "r²SCAN single point with electric field gradients on a coarser k-mesh as a check (4 atoms, 4,536 k-points): 1.8 min on 4 vCPUs (Intel Xeon).", "r²SCAN single point (4 atoms, 2,352 k-points): 30 s on 4 vCPUs (Intel Xeon).", "Together these used 26 vCPU-minutes."]}}